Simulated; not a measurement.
{"formula": "MgCuSb", "space_group": "F-43m", "property": "electron–phonon coupling and superconductivity", "method": {"name": "Harmonic phonons and their coupling to the electrons by linear response in r²SCAN, without spin–orbit coupling, and then the isotropic Eliashberg equations, with an assumed μ* of 0.13, the conventional value (arXiv:cond-mat/9604124), which we take at the phonons' root mean square energy", "program": "dft", "known_error": "In our tests on 39 superconductors it gave 0.3 to 5.5 times the measured transition temperature, and typically 1.3 times, on 20 its λ was typically 1.5 times the value inferred from experiment, and a few metals that hardly superconduct, or don't, got transitions of up to 12 K."}, "notes": ["The mesh of phonons stands for a supercell 13 Å wide. The electrons' smearing of 0.4 eV, with which the phonons were calculated, can hide a weak charge-density wave. For the sums over the Fermi surface, the phonons and their coupling were interpolated onto a much denser mesh.", "A transition temperature of zero means that none was found down to 0.1 K."], "caution": "Some of these results are doubtful; see the notes after them.", "structure": {"cell": {"a": 6.186}, "sites": [["Mg", "4a", 0, 0, 0], ["Cu", "4c", 0.25, 0.25, 0.25], ["Sb", "4b", 0.5, 0.5, 0.5]], "relaxed_in": "r²SCAN", "starting_structure": "a measured one from the Crystallography Open Database"}, "values": {"electron_phonon_coupling_lambda": 0.11, "lambda_by_the_element_that_moves": {"Mg": 0.02, "Cu": 0.04, "Sb": 0.05}, "three_lowest_branches_share_of_lambda_percent": 57, "most_strongly_coupled_share_of_the_zone_that_gives_half_of_lambda_percent": 10, "superconducting_temperature_K": 0.0, "superconducting_temperature_at_other_mu_star_K": {"0.10": 0, "0.16": 0}, "superconducting_temperature_anisotropic_K": 0.0, "sommerfeld_coefficient_with_phonon_enhancement_mJ_per_K2_per_mol_of_formula_units": 0.84, "states_of_both_spins_at_fermi_level_per_eV_per_atom": 0.11, "plasma_energy_eV": 2.2, "root_mean_square_fermi_speed_1e6_m_per_s": 0.58, "coupling_weighted_logarithmic_mean_phonon_energy_meV": 14, "coupling_weighted_root_mean_square_phonon_energy_meV": 18, "lambda_times_mean_square_phonon_energy_meV2": 33, "phonon_energy_below_which_half_of_lambda_lies_meV": 15, "highest_phonon_energy_meV": 33}, "ground_state": {"method": "r²SCAN", "program": "dft", "energy_above_hull_meV_per_atom": 0, "magnetic_order": "none"}, "notes_on_the_results": {"notes": ["With an eighth of the points on the mesh for the Fermi surface, λ comes out 9% lower. That is usually mostly the coarser mesh's own error, and no error bar. The full mesh's density of states is within 3% of the converged one. The phonons' own mesh wasn't refined. The phonons were calculated directly at none of the wavevectors that would double the primitive cell, so an instability there could be missed."]}, "run_times": {"this_property": ["r²SCAN single point (3 atoms, 6×6×6 k-mesh): 5 s on 4 vCPUs (AMD EPYC).", "r²SCAN relaxation, 2 runs (3 atoms, 2 steps): 8 s (15×15×15 k-mesh) and 9 s (9×9×9 k-mesh) on 4 vCPUs (AMD EPYC).", "r²SCAN DFPT electron–phonon coupling with its ground state, Boltzmann resistivity and Eliashberg equations (3 atoms, 9×9×9 k-mesh, 3×3×3 q-mesh, 22×22×22 fine k- and q-mesh): 7.4 min on 16 vCPUs (AMD EPYC).", "Together these used 2.0 vCPU-hours."]}}